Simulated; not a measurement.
{"formula": "Mo", "space_group": "Im-3m", "property": "sound speeds, the Debye temperature, and rough estimates of the thermal conductivity", "method": {"name": "Christoffel's equation for sound, starting from the crystal as relaxed in PBE+D3", "program": "dft", "run_in": "PBE+D3", "by_quantity": ["Debye temperature, longitudinal speed of sound, transverse speed of sound: PBE+D3, from the elastic constants"], "in_general": "The elastic constants, from strained cells in the ground state's own method, give the speeds and the Debye temperature. Cahill's model gives the conductivity of a glass, and Slack's formula a rough one for the crystal, with no scattering calculated and the anharmonicity guessed from Poisson's ratio. In our test on 51 measured crystals, with r²SCAN's elastic constants, Slack's was typically off by a factor of 2.6, either way. The ground state's own program gives the stresses. Our own scripts fit the elastic constants to them, and apply the published formulas."}, "structure": {"cell": {"a": 3.13}, "sites": [["Mo", "2a", 0, 0, 0]], "relaxed_in": "PBE+D3", "starting_structure": "a measured one from the Crystallography Open Database"}, "values": {"longitudinal_sound_speed_of_a_polycrystal_in_km/s": 6.59, "shear_sound_speed_of_a_polycrystal_in_km/s": 3.53, "Debye_mean_of_the_sound_speeds_in_km/s": 3.93, "highest_sound_speed_in_any_direction_in_km/s": 6.91, "lowest_sound_speed_in_any_direction_in_km/s": 3.27, "acoustic_impedance_of_a_polycrystal_in_MRayl": 68.5, "Debye_temperature_from_the_elastic_constants_in_K": 471, "least_lattice_thermal_conductivity_at_300_K_by_Cahill's_model_in_W/(m_K)": 1.04, "lattice_thermal_conductivity_at_300_K_by_Slack's_formula_in_W/(m_K)": null}, "notes_on_the_results": {"notes": ["Sound, from the elastic constants by the DFT code's PBE+D3: in a polycrystal 6.59 km/s lengthwise and 3.53 in shear, from a bulk modulus of 279 GPa, a shear modulus of 130 GPa and a density of 10.39 g/cm³. Its acoustic impedance is 68.5 MRayl.", "The three waves' speeds in km/s are 6.91, 3.27 and 3.27 along a. Over all directions they range from 3.27 to 6.91.", "Debye temperature: 471 K, from a mean speed of 3.93 km/s, which is over the single crystal's directions and weights the slowest waves most.", "Cahill's model gives 1.04 W/(m K) at 300 K for the conductivity that its lattice would have as a glass, which is roughly the least that it could have.", "In PBE+D3 it is a metal, whose electrons carry and scatter heat, so Slack's estimate is left out."]}, "run_times": {"this_calculation": ["PBE+D3 relaxation in a fixed cell for the elastic constants, 2 runs (1 atom, 30×30×30 k-mesh, 1 step): 6 s each on 4 vCPUs (AMD EPYC)."]}}